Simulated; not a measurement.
{"formula": "(N2H5)2(C2N8)", "space_group": "P-1", "property": "electric field gradients and quadrupole couplings", "method": {"name": "r²SCAN+rVV10", "program": "dft", "known_error": "In our tests on 74 crystals, 83 quadrupole couplings of various elements lay typically 10% from the measured ones, and within 25% four times in five, though small ones can be far off."}, "notes": ["The gradients are for atoms at rest. Vzz is the tensor's principal value of largest size. A coupling is the size of eQVzz/h, for the isotope's tabulated quadrupole moment Q (Stone, IAEA, INDC(NDS)-0833, 2021). A site's number counts its element's sites in the structure's order.", "Our tests had no ²H, and no ¹⁴N in a molecule. Where water or a CH₃, NH₃ or NH₄ group turns, a measured coupling is an average, and can be far smaller.", "The remaining notes are on the crystal's structure and ground state.", "In a crystal of molecules, the gap in r²SCAN+rVV10 was typically 35 to 45% narrower than by G₀W₀ in our tests."], "caution": "Some of these results are doubtful; see the notes after them.", "structure": {"cell": {"a": 3.529, "b": 8.016, "c": 8.224, "alpha": 104.55, "beta": 104.62, "gamma": 101.96}, "sites": [["C", "2i", -0.0015, 0.423, 0.4312], ["H", "2i", 0.1735, 0.8069, 0.3768], ["H", "2i", 0.1598, 0.9587, 0.2663], ["H", "2i", 0.2154, 0.282, 0.9904], ["H", "2i", 0.2166, 0.415, 0.8623], ["H", "2i", 0.409, 0.7935, 0.2134], ["N", "2i", -0.013, 0.2608, 0.449], ["N", "2i", 0.0114, 0.4244, 0.2702], ["N", "2i", -0.0069, 0.1606, 0.2936], ["N", "2i", 0.0083, 0.2579, 0.1877], ["N", "2i", 0.1669, 0.8267, 0.2553], ["N", "2i", 0.2239, 0.2894, 0.8684]], "relaxed_in": "r²SCAN+rVV10", "starting_structure": "a calculated one from the Materials Cloud three-dimensional crystals database, as copied in the data set Massive Atomic Diversity"}, "values": {"sites": {"C": {"Vzz_1e21_V_per_m2": 1.13, "asymmetry": 0.96}, "H1": {"Vzz_1e21_V_per_m2": 2.29, "asymmetry": 0.08, "isotope": "2H", "quadrupole_coupling_size_MHz": 0.158, "highest_NQR_line_MHz": 0.122}, "H2": {"Vzz_1e21_V_per_m2": 2.3, "asymmetry": 0.08, "isotope": "2H", "quadrupole_coupling_size_MHz": 0.159, "highest_NQR_line_MHz": 0.122}, "H3": {"Vzz_1e21_V_per_m2": 2.94, "asymmetry": 0.17, "isotope": "2H", "quadrupole_coupling_size_MHz": 0.203, "highest_NQR_line_MHz": 0.161}, "H4": {"Vzz_1e21_V_per_m2": 3.04, "asymmetry": 0.17, "isotope": "2H", "quadrupole_coupling_size_MHz": 0.21, "highest_NQR_line_MHz": 0.167}, "H5": {"Vzz_1e21_V_per_m2": 1.94, "asymmetry": 0.11, "isotope": "2H", "quadrupole_coupling_size_MHz": 0.134, "highest_NQR_line_MHz": 0.104}, "N1": {"Vzz_1e21_V_per_m2": -7.48, "asymmetry": 0.57, "Vzz_axis": "at 40° to its shortest bond (to C)", "isotope": "14N", "quadrupole_coupling_size_MHz": 3.69, "highest_NQR_line_MHz": 3.3}, "N2": {"Vzz_1e21_V_per_m2": -8.04, "asymmetry": 0.46, "Vzz_axis": "at 64° to its shortest bond (to N)", "isotope": "14N", "quadrupole_coupling_size_MHz": 3.97, "highest_NQR_line_MHz": 3.43}, "N3": {"Vzz_1e21_V_per_m2": -8.03, "asymmetry": 0.66, "Vzz_axis": "at 53° to its shortest bond (to N)", "isotope": "14N", "quadrupole_coupling_size_MHz": 3.97, "highest_NQR_line_MHz": 3.63}, "N4": {"Vzz_1e21_V_per_m2": -8.67, "asymmetry": 0.51, "Vzz_axis": "at 54° to its shortest bond (to N)", "isotope": "14N", "quadrupole_coupling_size_MHz": 4.28, "highest_NQR_line_MHz": 3.76}, "N5": {"Vzz_1e21_V_per_m2": 6.57, "asymmetry": 0.05, "Vzz_axis": "towards a neighbouring N", "isotope": "14N", "quadrupole_coupling_size_MHz": 3.25, "highest_NQR_line_MHz": 2.47}, "N6": {"Vzz_1e21_V_per_m2": 11.2, "asymmetry": 0.91, "Vzz_axis": "towards a neighbouring N", "isotope": "14N", "quadrupole_coupling_size_MHz": 5.53, "highest_NQR_line_MHz": 5.4}}}, "ground_state": {"method": "r²SCAN+rVV10", "program": "dft", "energy_above_hull_meV_per_atom": 240, "magnetic_order": "none"}, "notes_on_the_results": {"notes": ["By Löwdin's projections, N2's p orbital along the axis of Vzz holds 1.54 electrons, and the two across it 1.13 each on average; N4's p orbital along the axis of Vzz holds 1.47 electrons, and the two across it 1.08 each on average; N6's p orbital along the axis of Vzz holds 1.00 electrons, and the two across it 1.54 each on average. These counts move charge from anions to cations, so they compare only between sites with like neighbours, and to about 0.03 electron. In our tests such counts followed large changes of a gradient, but not always those of about 10%.", "Where the asymmetry is near 1, Vzz's sign and axis say little."]}, "run_times": {"this_property": ["r²SCAN+rVV10 single point with electric field gradients (24 atoms, 180 k-points): 15 s on 16 vCPUs (Intel Xeon).", "r²SCAN+rVV10 single point (24 atoms, 180 k-points): 9 s on 16 vCPUs (AMD EPYC).", "Together these used 6.4 vCPU-minutes."]}}